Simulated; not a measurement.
{"formula": "SrAg9Sn2", "space_group": "R-3m", "property": "relaxed structure and formation energy", "method": {"name": "r²SCAN", "program": "dft", "known_error": "On alloys and other crystals with few anions or none in our tests, it missed measured formation enthalpies by 0.05 eV per atom and volumes by 1.5% on average. Its competing phases and elements may have used any of our builds. Put on one zero, their energies agreed within 0.13 meV per atom in nine of ten, but about one magnetic run in fifty ended in another state."}, "notes": ["A learned potential took the relaxation's first steps, and DFT finished it. No distortion of lower symmetry was looked for, except any that an order of spins or orbitals brings, so the crystal may be unstable against one.", "The values with spin–orbit coupling rest on a further run, with no atom moved. All the others leave it out.", "The hull is built from a list of measured and predicted phases of these elements, in the same method. Most of those were relaxed by a learned potential and then loosely by DFT, which in a few left the potential's cell as it was.", "In our tests the cohesive energies of 22 transition metals missed by 0.4 eV per atom on average, and a compound carries its elements' errors in proportion.", "The states at the Fermi level are averaged over about 0.1 eV.", "A label such as Ag1 counts that element's sites, in the structure's order.", "The formation energy is relative to fcc Sr (ferromagnetic in r²SCAN, unlike the real metal; the moments lower that metal by about 8 meV per Sr atom), fcc Ag and grey Sn.", "Our list of phases has no other structure of this formula, so none was compared.", "r²SCAN puts grey tin, the reference for Sn, about 0.1 eV per atom too far below white tin, the metal (against the real difference in Mehl et al., arXiv:2010.07168). So a metal's formation energy can be about 0.1 eV too high for each Sn atom, as our fit to measured intermetallics also finds, with a wide scatter. That changes its energy above the hull only where elemental Sn is a competing phase."], "values": {"formation_energy_eV_per_atom": -0.054, "energy_above_hull_meV_per_atom": 105, "cohesive_energy_eV_per_atom": 2.9, "band_gap_eV": 0.0, "states_at_fermi_level_per_eV_per_atom": 0.28, "unenhanced_sommerfeld_coefficient_mJ_per_K2_per_mol_of_atoms": 0.66, "density_g_per_cm3": 8.63, "volume_Å3_per_atom": 20.79, "magnetic_order": "none", "formation_energy_with_spin_orbit_eV_per_atom": -0.053, "band_gap_with_spin_orbit_eV": 0.0, "states_at_fermi_level_with_spin_orbit_per_eV_per_atom": 0.28, "dimensions_of_bonding": 3, "is_polar": false, "nearest_neighbours_Å": {"Ag–Ag": 2.76, "Ag–Sn": 3.22, "Sr–Ag": 3.25}, "neighbours": {"Sr": "18 Ag (6 at 3.25 and 12 at 3.65 Å) and 2 Sn at 3.96 Å", "Ag1": "6 Ag at 2.76 Å and 6 Sn at 3.31 Å [icosahedron]", "Ag2": "9 Ag (3 at 2.83, 3 at 2.84 and 3 at 3.25 Å) and 3 Sr at 3.25 Å", "Ag3": "7 Ag at 2.76 to 2.86 Å, 3 Sn (1 at 3.22 and 2 at 3.26 Å) and 2 Sr at 3.65 Å [icosahedron]", "Sn": "12 Ag (3 at 3.22, 6 at 3.26 and 3 at 3.31 Å), 3 Sn at 3.45 Å and 1 Sr at 3.96 Å"}, "lowest_mixture_of_other_formulas": [{"formula": "Ag", "share_of_atoms": 0.583}, {"formula": "SrAg2Sn2", "space_group": "I4/mmm", "share_of_atoms": 0.417, "formation_energy_eV_per_atom": -0.381, "structure_is_from": "the Materials Project"}], "energy_above_that_mixture_meV_per_atom": 105}, "structure": {"cell": {"a": 5.637, "c": 27.194}, "sites": [["Sr", "3a", 0, 0, 0], ["Ag", "3b", 0, 0, 0.5], ["Ag", "6c", 0, 0, 0.3342], ["Ag", "18h", 0.1643, 0.8357, 0.2481], ["Sn", "6c", 0, 0, 0.1455]], "relaxed_in": "r²SCAN", "before_relaxation": {"source": "a calculated one from the Alexandria database", "space_group": "R-3m", "cell": {"a": 5.717, "c": 27.439}, "sites": [["Sr", "3a", 0, 0, 0], ["Ag", "3b", 0, 0, 0.5], ["Ag", "6c", 0, 0, 0.3342], ["Ag", "18h", 0.1644, 0.8356, 0.2479], ["Sn", "6c", 0, 0, 0.1468]]}}, "notes_on_the_results": {"notes": ["No lower state came from starting with parallel or opposed spins."]}, "run_times": {"relaxation_and_ground_state": ["The learned potential PET-MAD, first guess at the structure, which DFT may not use (12 atoms): 14 s on 4 vCPUs (Intel Xeon).", "r²SCAN single point, 8 runs (12 atoms): from 9 s (196 k-points, light settings) to 35 s (196 k-points, spin-polarised, light settings) on 4 vCPUs, summing to 3.0 min.", "r²SCAN single point, 4 runs (24 atoms, spin-polarised, light settings): from 21 s (98 k-points) to 39 s (100 k-points) on 16 vCPUs (Intel Xeon), summing to 1.9 min.", "r²SCAN relaxation (12 atoms, 196 k-points, 5 steps): 10 s on 16 vCPUs (Intel Xeon).", "r²SCAN single point with band energies (12 atoms, 196 k-points, bands at 98 k-points): 15 s on 16 vCPUs (Intel Xeon).", "r²SCAN single point with density of states (12 atoms, 108 k-points, 864-point k-mesh for the density of states): 14 s on 16 vCPUs (Intel Xeon).", "r²SCAN+SOC single point with density of states (12 atoms, 108 k-points, 864-point k-mesh for the density of states): 43 s on 16 vCPUs (Intel Xeon).", "Together these used 66 vCPU-minutes."]}}